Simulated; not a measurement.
{"formula": "NiRuIr4", "space_group": "Pmmm", "property": "Mössbauer parameters", "of": {"nucleus": "193Ir"}, "method": {"name": "r²SCAN", "program": "dft", "known_error": "These runs use the DFT code's usual PAW data, as the ground state did."}, "notes": ["The hyperfine field rests on the calculated magnetic order, leaves out its orbital and dipolar parts, which can be as large, and isn't given as a value. It has hardly been tested at this nucleus, and may be several times off.", "Spin–orbit coupling is left out, which can move the gradients at and beside Ir. In our tests it moved some heavy elements' by next to nothing, and Bi's in Bi₂Se₃ by over half.", "The gradients are those of the magnetic state, whose order, uneven filling of the orbitals or slight distortion can give a site a gradient or an asymmetry that the structure's symmetry forbids.", "Where the asymmetry is near 1, the signs and Vzz's axis say little."], "caution": "Some of these results are doubtful; see the notes after them.", "values": {"sites": {"Ir1": {"isomer_shift_mm_per_s": 0.57, "quadrupole_splitting_mm_per_s": -0.41, "Vzz_1e21_V_per_m2": -2.62, "asymmetry": 0.28, "Vzz_axis": "along b", "contact_hyperfine_field_T": null}, "Ir2": {"isomer_shift_mm_per_s": 0.46, "quadrupole_splitting_mm_per_s": 0.93, "Vzz_1e21_V_per_m2": 5.26, "asymmetry": 0.96, "Vzz_axis": "along b", "contact_hyperfine_field_T": null}}, "mean_isomer_shift_mm_per_s": 0.51}, "structure": {"cell": {"a": 2.696, "b": 3.78, "c": 7.973}, "sites": [["Ni", "1a", 0, 0, 0], ["Ru", "1h", 0.5, 0.5, 0.5], ["Ir", "2q", 0, 0, 0.3305], ["Ir", "2t", 0.5, 0.5, 0.1614]], "relaxed_in": "r²SCAN", "starting_structure": "a calculated one from the Alexandria database"}, "ground_state": {"method": "r²SCAN", "program": "dft", "energy_above_hull_meV_per_atom": 39, "magnetic_order": "antiferromagnetic", "kind_of_order_is_decided_in_this_method": false}, "notes_on_the_results": {"notes": ["The parameters are for atoms at rest. Velocities are for the γ ray of 73 keV. The splitting has the sign of eQVzz, for the ground level's tabulated quadrupole moment Q of +751 mb (Stone, IAEA, INDC(NDS)-0833, 2021). A site's number counts its element's sites in the structure's order.", "At Ir1, a coarser mesh of k-points changes the quadrupole splitting by 0.03 mm/s.", "At Ir1 the calculation gives a contact hyperfine field of size 4.7 T.", "At Ir2, a coarser mesh of k-points changes the quadrupole splitting by 0.05 mm/s.", "At Ir2 the calculation gives a contact hyperfine field of zero.", "By Löwdin's projections in the DFT code, Ir1's d orbitals hold 7.82 electrons, and dxy + dx²−y² − (dxz + dyz)/2 − dz² is −0.01, with z along the axis of Vzz; Ir2's d orbitals hold 7.89 electrons, and dxy + dx²−y² − (dxz + dyz)/2 − dz² is −0.03, with z along the axis of Vzz. These counts move charge from anions to cations, so they compare only between sites with like neighbours, and to about 0.03 electron. A positive imbalance makes Vzz more positive, but uneven p orbitals, which aren't counted, often outweigh it.", "The isomer shift is against Ir metal, from the density at the nucleus by a straight line that is fitted to the measured shifts of 7 sites. So few sites make the known error itself unsure, and five of them are complex ions, which we calculated in salts of our own choice.", "The remaining notes are on the crystal's structure and ground state.", "The magnetic order is undecided, since the lowest states are too close to rank with confidence. Only some starts reach its moments, and DFT often gives such a metal moments that the real one lacks, so this one's may not be real.", "We don't give the band gap with spin–orbit coupling, which is in doubt."]}, "run_times": {"this_property": ["r²SCAN single point with electric field gradients, 3 runs (12 atoms, 1,152 k-points, spin-polarised): 66 s to 1.9 min each on 16 vCPUs (Intel Xeon), summing to 4.4 min.", "r²SCAN search for the lowest filling of the orbitals with electric field gradients (12 atoms, 1,152 k-points, spin-polarised): 6.0 min on 16 vCPUs (Intel Xeon).", "r²SCAN single point with electric field gradients on a coarser k-mesh as a check (12 atoms, 720 k-points, spin-polarised): 62 s on 16 vCPUs (Intel Xeon).", "r²SCAN single point (12 atoms, 720 k-points, spin-polarised): 53 s on 16 vCPUs (AMD EPYC).", "Together these used 3.3 vCPU-hours."]}}